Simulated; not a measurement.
{"formula": "Ta2IrGa3", "space_group": "P6_3/mmc", "property": "optical response and colour of a metal", "method": {"name": "r²SCAN", "program": "dft", "known_error": "In our tests on 21 metals, its reflectance near 633 nm missed the measured one by 4 percentage points in the median, but by 19 to 28 in copper, TiN and AuAl₂, and in an earlier test by 38 in VN."}, "notes": ["The spectrum is that of independent particles, without local fields or spin–orbit coupling. The free electrons' damping isn't calculated, but taken as 0.1 eV. The transitions between bands are smeared by 0.1 eV, and their lifetimes, which would smooth peaks and dips, are left out.", "A reflectance is a flat surface's at normal incidence, and the colour is that of its mirror reflection in daylight. They and ε are means over polarisations. The film is free-standing and has that mean ε, and the sunlight is AM1.5G. The sphere is far smaller than the wavelength, and a value for a range is a mean over photon energy.", "The lowest plasmon is taken as the first energy at which ε₁ rises through zero with an ε₂ under 2, or under 5 if that zero is sharp. The strongest peak of energy loss can lie far higher. Over 8 eV ε₁ often grazes zero, so the plasmon can be many eV wide, and another zero could have counted. Its energy hasn't been tested against measurement."], "structure": {"cell": {"a": 5.106, "c": 8.06}, "sites": [["Ta", "4f", "1/3", "2/3", 0.0727], ["Ir", "2a", 0, 0, 0], ["Ga", "6h", 0.828, 0.656, 0.25]], "relaxed_in": "r²SCAN", "starting_structure": "a calculated one from the Alexandria database"}, "values": {"unscreened_plasma_energy_of_free_electrons_eV": 3.24, "least_unscreened_plasma_energy_over_polarisations_eV": 2.96, "polarisation_of_plasmon_and_onset": "along c", "lowest_plasmon_eV": 20.04, "interband_onset_eV": null, "reflectance_percent": {"450 nm": 48, "550 nm": 47, "633 nm": 49, "650 nm": 49}, "permittivity_at_633_nm": {"ε1": 4.2, "ε2": 18}, "interband_ε2": {"0.5 eV": 74, "0.75 eV": 40, "1 eV": 32, "1.25 eV": 27, "1.5 eV": 22, "2 eV": 18, "3 eV": 18, "5 eV": 14}, "colour_CIELAB": {"L*": 74, "a*": 2, "b*": -1, "C*": 2}, "sunlight_absorbed_by_an_opaque_piece_percent": 46, "daylight_through_a_10_nm_film_percent": 26, "width_of_hyperbolic_range_eV": 0.0, "absorption_of_a_small_sphere_in_water_um2_per_um3": {"400 to 700 nm": 12, "700 to 1350 nm": 5.3}, "mean_interband_ε2_from_800_to_2500_nm": 35}, "ground_state": {"method": "r²SCAN", "program": "dft", "energy_above_hull_meV_per_atom": 35, "magnetic_order": "none"}, "notes_on_the_results": {"notes": ["The free electrons' plasma energy is 3.24 eV (3.0 across c and 3.7 along c). The plasmon is given for light polarised along c, where the crystal conducts best. That polarisation's ε₁ first rises through zero at 1.25 eV, but with an ε₂ of 27 that is too damped to count as a plasmon. The lowest zero that is sharp, or has little loss, is the plasmon at 20.04 eV.", "For light polarised along c, the ε₂ of the transitions between bands is already over 1 at 0.3 eV, the lowest energy that is looked at, so no onset is given. A clear window, in which it stays under 1 just above the plasmon, is looked for only where the plasmon lies under 5 eV.", "At 633 nm, depending on the polarisation, it reflects 52% across c and 42% along c, a contrast of 10 points.", "The absorption of a small sphere of it in water has no strong, clear peak between 0.5 and 5 eV, but rises to 32 μm² per μm³ by 5 eV. The sphere's plasmon needs ε₁ near −3.5 and a small ε₂.", "From 6.75 eV to 7.31 eV, ε₁ is negative for one polarisation and positive for another, and that is the widest of several such stretches. But to count as hyperbolic it has to be larger in size than ε₂ in both, and no such range is 0.05 eV wide. Within that stretch it comes nearest at 7.08 eV, where ε is 1.0 + 9.8i across c and −3.0 + 9.6i along c."]}, "run_times": {"this_property": ["r²SCAN single point with independent-particle optics (12 atoms, 486 k-points, 170 bands, k·p interpolation between the k-points): 2.5 min on 4 vCPUs (AMD EPYC)."]}}